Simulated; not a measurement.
{"conductor": "Ir (fcc)", "grain_boundary": "asymmetric 52.2° boundary (3 -4 0)/(2 -11 10) (Σ75)", "guest": "N", "series": ["3.61 guests per nm² at the asymmetric 52.2° boundary (3 -4 0)/(2 -11 10) (Σ75) of Ir (fcc)"], "method_of_the_energies": "Plane-wave PAW DFT in our DFT code, at 0 K, without vibrations or spin–orbit coupling. The periodic cell has 247 atoms, and two boundaries about 16 Å apart, which an inversion makes alike. r²SCAN relaxed its atoms (to 0.015 eV/Å, on a coarser mesh, and without the program's test for saddles) and its third vector. The energies are single points on a mesh of 18 k-points in the whole zone, in a single layer along the normal, with a Gaussian smearing of 0.15 eV extrapolated to none, and with the search for lower electronic states on. Those in PBEsol and RPBE are on r²SCAN's structures, scaled evenly to each method's own bulk volume. The plane waves fade out smoothly around 570 eV in r²SCAN, 510 eV in PBEsol and 510 eV in RPBE. The segregation energy is the mean cost of moving a guest to the boundary from the perfect crystal, so a negative one favours the boundary. In the perfect crystal the guest has the lowest of 3 forms that r²SCAN relaxed, in holes that a learned potential proposed or in an atom's place. That cell is fixed, and has 144 sites and 70 k-points. Any of the host's atoms that are gained or lost count at the bulk's energy. The clean boundary has the same cutoffs and k-points.", "method_of_the_resistance": "Landauer transmission at zero bias between two semi-infinite perfect crystals, from plane-wave PAW DFT in our DFT code, in r²SCAN, PBEsol, LAK (the meta-GGA of Lebeda, Aschebrock and Kümmel) and PBEsol+SOC (with spin–orbit coupling), all on one structure. The junction's potential comes from a slab of 358 atoms, with about 15 Å or more of each crystal, k-points that span 38 Å or more, a Gaussian smearing of 0.1 eV and no search for lower electronic states. Each crystal's potential comes from a bulk run of its own. The plane waves fade out smoothly around 570 eV in r²SCAN, 510 eV in PBEsol, 570 eV in LAK and 510 eV in PBEsol+SOC. The conductance per area, G, is averaged over the electrons' energies at 300 K, with the atoms at rest, and is summed over 42 inequivalent k-points in r²SCAN, on a fixed mesh of 10×8. With G₁ and G₂ the perfect crystals' ballistic conductances, the specific resistance is 1/G − (1/G₁ + 1/G₂)/2, a formula that takes the arriving electrons' directions to be randomised. 1 fΩ m² is 10⁻¹⁵ Ω m². The junction is one boundary of the periodic cell, cut midway to the next on each side, and not relaxed again. The program's second, refined self-consistent run was left out.", "structure_found_by": "The clean boundary is the lowest that r²SCAN relaxed after a search on learned potentials. Each of its repeats was given 4 guests. 2 independent searches, and one more from their best, made 4,648 trials on the learned NEP89 and PET-MAD-XS, many with annealing, that varied the guests' places and the host's atoms. The learned PET-MAD ranked the best, and another learned potential annealed the lowest again. r²SCAN relaxed 11 candidates, and this is the lowest that ended soundly, as the relaxation's mesh ranked them. No larger repeat was tried, and the search kept the boundary to a layer about 10 Å thick. The host could rebuild, so the added resistance includes any change of the host's own form, and the segregation energy any gain that the clean boundary's search had missed.", "tests": "For three lone O and C atoms at such boundaries in Ru and Cu, finer meshes at the boundary changed the segregation energy by at most 0.025 eV (2.5%). A finer sum over k-points, with 15 Å of each crystal in place of 11, changed the added resistance by at most 3% of itself. Thicker grains weren't tested with a guest. Without one, grains about 1.7 times as thick changed the resistance by 7% in MoSi2, by 4% in Cu and by under 2% in seven other conductors. On 15 ordered grain boundaries in 11 conductors, 25 Å of each crystal in the slab changed the resistance by at most 0.5%. As a second code, SIESTA with TBtrans repeated 21 of our smaller general boundaries and faults in PBEsol, on the same structures and by the same formula. Of those, 9 had guests, and all were drawn at random. Our DFT code's whole resistance differed from SIESTA's by a median 0.9%, and by at most 19%.", "lab_check": "We found no usable measurement of what a known amount of an impurity adds to a boundary's resistance. On elemental metals' clean boundaries this method missed its lab check, as in earlier studies, since real polycrystals resisted up to several times as much. These energies haven't been compared with measurements.", "geometry": {"chosen": "At random, from the boundaries with unlike planes on the two sides that fit a small periodic cell, are turned by over 15° and lie over 10° from a symmetric one, leaving out those near Σ3 to Σ11. It stands for a general boundary, but isn't a draw from a real film's.", "lower grain": {"plane": "(3 -4 0)", "along_x": "[4 3 1]"}, "upper grain": {"plane": "(2 -11 10)", "along_x": "[5 0 -1]"}, "disorientation_deg": 52.2, "that_smallest_equivalent_rotation's_axis_from_the_boundary's_normal_deg": 90, "sigma": 75, "largest_strain_of_either_grain_in_the_plane_percent": 0.0, "r²SCAN_lattice_constants_A": [3.845, 3.845, 3.845]}, "doubts": ["Some of these results are doubtful; see the notes after them."], "guests_per_nm2": 3.61, "segregation_energy_eV": {"r²SCAN": -1.98, "PBEsol": -2.07, "RPBE": -1.88}, "resistance": {"r²SCAN": {"specific_resistance_fOhm_m2": 0.72, "conductance_per_fOhm_m2": 0.8238, "perfect_crystal's_ballistic_conductance_per_fOhm_m2": {"lower grain": 2.04, "upper grain": 2.01}, "percent_of_channels_reflected": {"lower grain": 59.6, "upper grain": 59.0}, "percent_that_must_reflect_for_want_of_a_channel_at_the_same_wavevector_of_this_cell": {"lower grain": 4.0, "upper grain": 3.0}, "change_in_the_resistance_on_every_other_k_point_percent": -0.1}, "PBEsol": {"specific_resistance_fOhm_m2": 0.702, "conductance_per_fOhm_m2": 0.8398, "perfect_crystal's_ballistic_conductance_per_fOhm_m2": {"lower grain": 2.06, "upper grain": 2.03}, "percent_of_channels_reflected": {"lower grain": 59.2, "upper grain": 58.6}, "percent_that_must_reflect_for_want_of_a_channel_at_the_same_wavevector_of_this_cell": {"lower grain": 4.0, "upper grain": 3.0}, "change_in_the_resistance_on_every_other_k_point_percent": 0.2}, "LAK": {"specific_resistance_fOhm_m2": 0.754, "conductance_per_fOhm_m2": 0.7955, "perfect_crystal's_ballistic_conductance_per_fOhm_m2": {"lower grain": 2.01, "upper grain": 1.97}, "percent_of_channels_reflected": {"lower grain": 60.3, "upper grain": 59.7}, "percent_that_must_reflect_for_want_of_a_channel_at_the_same_wavevector_of_this_cell": {"lower grain": 4.0, "upper grain": 3.0}, "change_in_the_resistance_on_every_other_k_point_percent": -0.3}, "PBEsol+SOC": {"specific_resistance_fOhm_m2": 0.731, "conductance_per_fOhm_m2": 0.8012, "perfect_crystal's_ballistic_conductance_per_fOhm_m2": {"lower grain": 1.95, "upper grain": 1.92}, "percent_of_channels_reflected": {"lower grain": 58.8, "upper grain": 58.3}, "percent_that_must_reflect_for_want_of_a_channel_at_the_same_wavevector_of_this_cell": {"lower grain": 4.0, "upper grain": 3.0}, "change_in_the_resistance_on_every_other_k_point_percent": 0.3}}, "its_range_across_methods_as_percent_of_their_mean": 7.3, "resistivity_that_one_such_boundary_across_a_line_every_10_nm_would_add_uOhm_cm": {"r²SCAN": 7.2, "PBEsol": 7.02, "LAK": 7.54, "PBEsol+SOC": 7.31}, "the_clean_boundary": {"r²SCAN_energy_J_m2": 1.83, "specific_resistance_fOhm_m2": {"r²SCAN": 0.587, "PBEsol": 0.573, "LAK": 0.616, "PBEsol+SOC": 0.612}}, "added_resistance": {"fOhm_m2": {"r²SCAN": 0.133, "PBEsol": 0.129, "LAK": 0.139, "PBEsol+SOC": 0.119}, "as_percent_of_the_clean": {"r²SCAN": 22.7, "PBEsol": 22.5, "LAK": 22.5, "PBEsol+SOC": 19.5}, "agreement": "Every method has the resistance rise.", "fOhm_m2_on_every_other_k_point": {"r²SCAN": 0.132, "PBEsol": 0.129, "LAK": 0.136, "PBEsol+SOC": 0.122}}, "the_boundary": {"about": "In r²SCAN, against the perfect crystal with as many atoms. An atom is disturbed if its dozen or so nearest neighbours lie, as a root mean square, over 0.27 Å from their places on either side. Those counts, the distances and the holes are of the host's atoms alone. A guest's neighbours reach to 1.25 times its shortest bond to another element, allowing for the atoms' sizes.", "guests": [{"height_over_the_boundary's_plane_A": 0.6, "neighbours_A": [["Ir", 1.99], ["Ir", 2.02], ["Ir", 2.03], ["Ir", 2.05]], "Voronoi_volume_A3": 12.3, "Bader_charge_e": -0.84}, {"height_over_the_boundary's_plane_A": -0.6, "neighbours_A": [["Ir", 1.95], ["Ir", 1.95], ["Ir", 1.99], ["Ir", 2.01]], "Voronoi_volume_A3": 12.1, "Bader_charge_e": -0.88}, {"height_over_the_boundary's_plane_A": -0.4, "neighbours_A": [["Ir", 1.85], ["Ir", 1.89], ["Ir", 1.9]], "Voronoi_volume_A3": 12.8, "Bader_charge_e": -0.81}, {"height_over_the_boundary's_plane_A": -0.1, "neighbours_A": [["Ir", 1.95], ["Ir", 1.95], ["Ir", 2.02], ["Ir", 2.03]], "Voronoi_volume_A3": 11.4, "Bader_charge_e": -0.87}], "the_guest_in_the_bulk": {"sort": "an added atom", "neighbours_A": [["Ir", 1.9], ["Ir", 1.9], ["Ir", 1.9], ["Ir", 1.9]], "Voronoi_volume_A3": 10.3, "Bader_charge_e": -0.93}, "with_the_guests": {"repeat's_area_A2": 110.9, "excess_volume_A3_per_A2": 0.64, "disturbed_atoms_per_nm2": 37.9, "thickness_of_their_layer_A": 7.2, "change_in_pairs_within_3.28_A_per_nm2": {"Ir–Ir": -32.5}, "shortest_distances_A": {"Ir–Ir": {"here": 2.5, "in_the_bulk": 2.72}}, "roomiest_hole's_distance_to_its_atoms_A": {"here": 2.43, "in_the_bulk": 1.92}}, "clean": {"repeat's_area_A2": 110.9, "excess_volume_A3_per_A2": 0.33, "disturbed_atoms_per_nm2": 36.1, "thickness_of_their_layer_A": 7.7, "change_in_pairs_within_3.28_A_per_nm2": {"Ir–Ir": -25.3}, "shortest_distances_A": {"Ir–Ir": {"here": 2.49, "in_the_bulk": 2.72}}, "roomiest_hole's_distance_to_its_atoms_A": {"here": 2.28, "in_the_bulk": 1.92}}}, "structure": {"repeat_in_the_plane_A": [[9.8028, 0.0, 0.0], [2.2622, 11.3109, 0.0]], "lower_crystal": {"fills_the_heights_below_A": 0.0, "vectors_A": [[0.7541, 3.7703, 0.0], [-9.0487, 3.7703, 0.0], [-2.6392, 0.5278, 0.3845]], "atoms_A": [["Ir", 2.828, 7.277, -0.192]]}, "atoms_between_A": [["Ir", 9.231, 4.032, 0.189], ["Ir", 8.48, 0.264, 0.195], ["Ir", 9.988, 7.805, 0.201], ["Ir", 7.348, 8.331, 0.567], ["Ir", 5.842, 0.792, 0.582], ["Ir", 6.599, 4.563, 0.583], ["Ir", 4.721, 8.866, 0.938], ["Ir", 3.199, 1.325, 0.943], ["Ir", 3.956, 5.089, 0.961], ["Ir", 1.314, 5.618, 1.323], ["Ir", 2.07, 9.395, 1.329], ["Ir", 0.561, 1.854, 1.353], ["Ir", 9.225, 9.918, 1.72], ["Ir", 8.484, 6.15, 1.737], ["Ir", 7.725, 2.371, 1.744], ["Ir", 5.844, 6.672, 2.088], ["Ir", 5.086, 2.901, 2.109], ["Ir", 6.595, 10.454, 2.117], ["Ir", 3.202, 7.192, 2.478], ["Ir", 3.949, 10.967, 2.496], ["Ir", 2.455, 3.443, 2.496], ["Ir", 10.364, 7.735, 2.885], ["Ir", 9.603, 3.954, 2.9], ["Ir", 8.854, 0.188, 2.908], ["Ir", 6.979, 4.476, 3.266], ["Ir", 6.207, 0.713, 3.293], ["Ir", 7.725, 8.236, 3.294], ["Ir", 5.076, 8.76, 3.603], ["Ir", 3.573, 1.238, 3.649], ["Ir", 4.344, 5.018, 3.668], ["Ir", 1.69, 5.529, 4.001], ["Ir", 2.443, 9.29, 4.003], ["Ir", 0.952, 1.782, 4.018], ["Ir", 8.858, 6.086, 4.398], ["Ir", 9.611, 9.835, 4.419], ["Ir", 8.109, 2.297, 4.448], ["Ir", 6.223, 6.574, 4.766], ["Ir", 6.983, 10.358, 4.771], ["Ir", 5.498, 2.85, 4.825], ["Ir", 2.858, 3.361, 5.138], ["Ir", 3.56, 7.111, 5.166], ["Ir", 4.419, 10.911, 5.169], ["Ir", 10.733, 7.666, 5.512], ["Ir", 10.088, 3.844, 5.552], ["Ir", 9.18, 0.15, 5.639], ["Ir", 6.507, 0.643, 5.955], ["Ir", 7.344, 4.47, 6.009], ["Ir", 5.509, 8.619, 6.207], ["Ir", 4.726, 4.961, 6.36], ["Ir", 8.255, 8.633, 6.407], ["Ir", 2.74, 9.184, 6.715], ["N", 3.269, 11.126, 6.726], ["N", 2.634, 2.755, 6.911], ["Ir", 9.373, 6.013, 7.069], ["Ir", 4.282, 1.938, 7.072], ["Ir", 8.449, 2.247, 7.116], ["N", 1.088, 4.784, 7.148], ["Ir", 6.761, 6.661, 7.342], ["Ir", 6.469, 10.675, 7.342], ["Ir", 2.438, 6.181, 7.358], ["N", 7.235, 3.651, 7.847], ["Ir", 10.122, 11.07, 7.961], ["Ir", 10.42, 8.354, 8.047], ["Ir", 1.309, 3.08, 8.238], ["Ir", 1.823, 0.286, 8.434], ["Ir", 4.513, 8.923, 8.59], ["Ir", 4.733, 6.207, 8.732], ["Ir", 5.417, 3.556, 8.75], ["Ir", 5.665, 0.851, 8.949], ["Ir", 8.237, 9.461, 8.996], ["Ir", 8.769, 4.057, 9.141], ["Ir", 8.543, 6.811, 9.297], ["Ir", 9.354, 1.378, 9.446], ["Ir", 2.215, 9.988, 9.511], ["Ir", 2.562, 7.332, 9.713], ["Ir", 2.9, 4.653, 9.773], ["Ir", 3.339, 1.989, 9.815], ["Ir", 5.986, 10.584, 10.047], ["Ir", 6.322, 7.863, 10.188], ["Ir", 6.695, 5.229, 10.371], ["Ir", 7.092, 2.516, 10.53], ["Ir", 9.758, 11.115, 10.578], ["Ir", 10.11, 8.434, 10.712], ["Ir", 10.452, 5.729, 10.805], ["Ir", 1.029, 3.074, 10.917], ["Ir", 1.445, 0.383, 11.078], ["Ir", 4.102, 8.995, 11.221], ["Ir", 4.42, 6.296, 11.361], ["Ir", 4.808, 3.619, 11.444], ["Ir", 5.2, 0.934, 11.57], ["Ir", 7.838, 9.544, 11.715], ["Ir", 8.24, 6.86, 11.899], ["Ir", 8.597, 4.173, 11.983], ["Ir", 8.975, 1.463, 12.111], ["Ir", 11.626, 10.098, 12.248], ["Ir", 2.177, 7.408, 12.371], ["Ir", 2.556, 4.72, 12.481], ["Ir", 2.929, 2.035, 12.599], ["Ir", 5.573, 10.648, 12.752], ["Ir", 5.955, 7.967, 12.899], ["Ir", 6.331, 5.284, 13.026], ["Ir", 6.696, 2.59, 13.144], ["Ir", 9.342, 11.206, 13.277], ["Ir", 9.734, 8.522, 13.405], ["Ir", 10.104, 5.828, 13.527], ["Ir", 0.679, 3.136, 13.634], ["Ir", 1.065, 0.449, 13.783], ["Ir", 3.693, 9.065, 13.926], ["Ir", 4.067, 6.381, 14.047], ["Ir", 4.449, 3.691, 14.146], ["Ir", 4.821, 0.999, 14.272], ["Ir", 7.472, 9.624, 14.414], ["Ir", 7.845, 6.939, 14.57], ["Ir", 8.226, 4.242, 14.655], ["Ir", 8.599, 1.551, 14.792], ["Ir", 11.24, 10.176, 14.92], ["Ir", 1.815, 7.489, 15.062], ["Ir", 2.195, 4.796, 15.165], ["Ir", 2.572, 2.107, 15.293], ["Ir", 5.209, 10.729, 15.435], ["Ir", 5.583, 8.04, 15.567], ["Ir", 5.956, 5.352, 15.701], ["Ir", 6.337, 2.657, 15.809], ["Ir", 8.977, 11.281, 15.953]], "upper_crystal": {"fills_the_heights_above_A": 16.017, "vectors_A": [[9.8028, 0.0, 0.0], [2.2622, 11.3109, 0.0], [0.377, -2.6895, 0.1282]], "atoms_A": [["Ir", 6.715, -0.03, 15.953]]}}, "notes_on_the_results": {"doubts": ["The host has changed its form, which the added resistance includes. With the guests taken out again, r²SCAN relaxes it to 0.56 eV a repeat above the clean form, where it has 0.613 fΩ m² against the clean form's 0.587."]}, "run_times": ["search for the boundary's low forms, on the learned potentials NEP89, PET-MAD-XS and PET-MAD, 3 runs: 3,899 to 3,963 s each on 32 vCPUs (AMD EPYC, Intel Xeon).", "anneals by molecular dynamics, and relaxations with a learned potential, and not DFT (247 atoms): 763 s on one shared H100.", "r²SCAN relaxation of a form of the boundary, in our DFT code, 11 runs (247 atoms): 24 to 35 s each on one H100.", "r²SCAN relaxation of the clean boundary, in our DFT code (239 atoms): 13 s on one H200.", "relaxations of the guest in the perfect crystal's holes, on the learned potential PET-MAD (145 atoms): 50 s on 32 vCPUs (Intel Xeon).", "r²SCAN relaxation of the guest in the perfect crystal, in our DFT code, 3 runs (144 to 145 atoms): 14 to 21 s each on one H100.", "r²SCAN single point of the perfect supercell, in our DFT code, 2 runs (144 atoms): 12 to 70 s each on one H200.", "r²SCAN single point of the guest in the perfect crystal, in our DFT code (145 atoms): 103 s on one H100.", "PBEsol relaxation of the bulk, in our DFT code (1 atoms): 6 s on 16 vCPUs (AMD EPYC).", "PBEsol single point of the guest in the perfect crystal, in our DFT code (145 atoms): 63 s on one H100.", "PBEsol single point of the perfect supercell, in our DFT code (144 atoms): 47 s on one H200.", "RPBE relaxation of the bulk, in our DFT code (1 atoms): 9 s on 16 vCPUs (AMD EPYC).", "RPBE single point of the guest in the perfect crystal, in our DFT code (145 atoms): 62 s on one H100.", "RPBE single point of the perfect supercell, in our DFT code (144 atoms): 40 s on one H200.", "r²SCAN single point of the bicrystal with its guests, in our DFT code (247 atoms): 130 s on one H100.", "r²SCAN single points of the grains' perfect crystals, in our DFT code (1 atoms): 13 s on one H200.", "PBEsol single point of the bicrystal with its guests, in our DFT code (247 atoms): 51 s on one H100.", "PBEsol single points of the grains' perfect crystals, in our DFT code (1 atoms): 9 s on one H200.", "RPBE single point of the bicrystal with its guests, in our DFT code (247 atoms): 53 s on one H100.", "RPBE single points of the grains' perfect crystals, in our DFT code (1 atoms): 13 s on one H200.", "r²SCAN single point of the bicrystal, in our DFT code (239 atoms): 85 s on one H200.", "PBEsol single point of the bicrystal, in our DFT code (239 atoms): 45 s on one H200.", "RPBE single point of the bicrystal, in our DFT code (239 atoms): 49 s on one H200.", "r²SCAN transmission in our DFT code, 2 runs (354 to 358 atoms): 369 to 400 s each on one H100.", "PBEsol transmission in our DFT code (358 atoms): 333 s on one H100.", "LAK transmission in our DFT code (358 atoms): 395 s on one H100.", "transmission in our DFT code, with no result as it ran out of memory: 483 s on one H100.", "PBEsol+SOC transmission in our DFT code, in which at least one calculation stopped for want of memory, 2 runs: 6 to 1,748 s each on 32 vCPUs (Intel Xeon).", "PBEsol+SOC transmission in our DFT code, 2 runs (354 to 358 atoms): 4,563 to 4,566 s each on one H100.", "r²SCAN transmission in our DFT code (354 atoms): 348 s on one H200.", "PBEsol transmission in our DFT code (354 atoms): 281 s on one H200.", "LAK transmission in our DFT code (354 atoms): 348 s on one H200.", "transmission in our DFT code, with no result as it ran out of memory: 138 s on one H200.", "r²SCAN relaxation of the boundary with its guests taken out again, in our DFT code (239 atoms): 37 s on one H100."]}